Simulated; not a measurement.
{"formula": "CaMg14Ga", "space_group": "Amm2", "property": "orbital make-up of the electronic states", "method": {"name": "r²SCAN, with Löwdin's projections of the states", "program": "our DFT code", "known_error": "In our tests on 61 crystals, our DFT code and VASP agreed within 0.05 eV on a centre and 1 point on a share nine times in ten, but another choice of orbitals often changes a share by 10 to 60% of itself, and typically moves a centre by 0.1 eV, or by 0.3 for an early metal's d and 0.7 for a metal's p."}, "notes": ["Our DFT code projects the states on free atoms' orbitals, made orthogonal by Löwdin's method, and our own script averages over energy, so counts and shares are approximate.", "A shell's centre is the mean energy of the middle 80% of its filled states, over all its element's atoms, and its marks are the means around their 10% and 90% points. Its count includes its share of the bonds, so a formally empty shell has one too.", "Energies are from the Fermi level, and states are counted down to −17 eV. A shell may have gaps between its marks, so its centre is a mean and needn't be a level. Weight in a distant band can pull a mark far out, and the centre too.", "Densities of states are of both spins, and are converged to about 5%, except beside narrow peaks and in dips. Those at the Fermi level are averaged over about 0.1 eV, so beside a steep edge they take in its tail.", "The empty d shell of Ca is projected on for the shares, and not for the counts.", "The d shell of Ca is wide enough to take in part of the neighbours' states, so its weight at the Fermi level can be too high."], "caution": "Some of these results are doubtful; see the notes after them.", "structure": {"cell": {"a": 10.323, "b": 6.309, "c": 11.297}, "sites": [["Ca", "2a", 0, 0, 0], ["Mg", "2b", 0.5, 0, 0.0091], ["Mg", "2b", 0.5, 0, 0.5069], ["Mg", "4c", 0.2349, 0, 0.3498], ["Mg", "4c", 0.2598, 0, 0.8413], ["Mg", "4d", 0, 0.2432, 0.7497], ["Mg", "4e", 0.5, 0.2452, 0.259], ["Mg", "8f", 0.254, 0.2482, 0.596], ["Ga", "2a", 0, 0, 0.5203]], "relaxed_in": "r²SCAN", "starting_structure": "a calculated one from the Alexandria database"}, "values": {"filled_shells": {"Ga 4s": {"electrons_per_atom": 1.8, "centre_eV": -5.92, "lower_mark_eV": -7.4, "upper_mark_eV": -2.3}, "Ga 4p": {"electrons_per_atom": 3.6, "centre_eV": -2.18, "lower_mark_eV": -4.6, "upper_mark_eV": -0.5}}, "states_at_the_fermi_level_per_eV_per_atom": 0.43, "mean_states_per_eV_per_atom_in_ranges_from_the_fermi_level": {"−1.5 to 0 eV": 0.41, "−0.3 to 0 eV": 0.4, "0 to 0.3 eV": 0.43, "0 to 1.5 eV": 0.44}, "shares_at_the_fermi_level_percent": {"Ca 3d": 13, "Ga 4p": 8, "Ga 4s": 1, "the rest": 79}, "states_at_the_fermi_level_per_eV_per_atom_of_its_element": {"Ca 3d": 0.88, "Ga 4s": 0.057, "Ga 4p": 0.53}}, "ground_state": {"method": "r²SCAN", "program": "our DFT code", "energy_above_hull_meV_per_atom": 59, "magnetic_order": "none"}, "notes_on_the_results": {"notes": ["Within 1.5 eV of the Fermi level the density of states, per eV and atom and averaged over about 0.1 eV, is highest (0.48) at +1.10 eV. Within 1.5 eV of the Fermi level it is lowest (0.36) at −0.50 eV.", "The rest of the states lies in shells that aren't named, such as most elements' outer s, or in no orbital, as between the atoms. At the Fermi level it is so large that the named shells are a poor description. Most metals' empty p shells aren't projected on, so their neighbours' counts and shares take in part of that weight.", "The remaining notes are on the crystal's structure and ground state.", "Learned potentials relaxed some other structures of this formula and put them higher, and DFT didn't calculate them, so one may still be lower."]}, "run_times": {"this_property": ["Our DFT code, r²SCAN single point with density of states, 2 runs (16 atoms, 196 k-points, 1,008-point k-mesh for the density of states): 72 to 74 s each on 16 vCPUs (AMD EPYC).", "Of these, the runs added for the analysis of the shells (methods run: r²SCAN) used 19 vCPU-minutes.", "Of these, the runs added for the analysis of the Fermi level (methods run: r²SCAN) used 20 vCPU-minutes.", "A calculation may also rest on runs that weren't added for it."]}}